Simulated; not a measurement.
{"formula": "Sr2GaSnN", "space_group": "P2_1/m", "property": "band gap", "method": {"name": "HSE06, without phonons or spin–orbit coupling, but for the values that name the coupling", "program": "dft", "known_error": "In our tests on 27 semiconductors to which it gave under 1 eV, HSE06 missed the measured gap by 0.2 eV on average."}, "notes": ["HSE06's band edges were sought on its k-mesh, at points where the ground state's bands lie at or near their edges, and where its own levels pointed to a narrower gap. So a place that symmetry doesn't fix is usually taken from those bands, and is only rough.", "The change that spin–orbit coupling makes to the gap is from HSE06 made self-consistent with it.", "Coordinates of k are in the reciprocal axes of the conventional cell."], "caution": "The crystal's structure or ground state is in some doubt; see the notes after the results.", "structure": {"cell": {"a": 7.07, "b": 4.231, "c": 8.929, "beta": 108.89}, "sites": [["Sr", "2e", 0.1923, 0.25, 0.3707], ["Sr", "2e", 0.1966, 0.25, 0.9676], ["Ga", "2e", 0.5484, 0.25, 0.7615], ["Sn", "2e", 0.6799, 0.25, 0.2998], ["N", "2e", 0.8281, 0.25, 0.8333]], "relaxed_in": "r²SCAN+rVV10", "starting_structure": "a calculated one, made by putting other elements into a structure from the Materials Project or the Crystallography Open Database and relaxing it with the learned potential PET-OMat"}, "values": {"band_gap_eV": 0.12, "gap_type": "indirect", "valence_top_at": "Γ", "conduction_bottom_at": "near k = (0.5, 0.49, −0.5)", "least_direct_gap_eV": 0.92, "least_direct_gap_at": "Γ", "band_gap_with_spin_orbit_eV": 0.12, "least_direct_gap_with_spin_orbit_eV": 0.93}, "ground_state": {"method": "r²SCAN+rVV10", "program": "dft", "energy_above_hull_meV_per_atom": 0, "band_gap_eV": 0.0, "band_gap_with_spin_orbit_eV": 0.0, "magnetic_order": "none"}, "notes_on_the_results": {"notes": ["The remaining notes are on the crystal's structure and ground state.", "The ground state's bands, in r²SCAN+rVV10, touch or overlap only slightly, and that functional can close a real gap."]}, "run_times": {"this_property": ["HSE06 single point with band energies, 6 runs (10 atoms): from 13 s (18 k-points, bands at 5 k-points) to 27 s (45 k-points, bands at 10 k-points) on 16 vCPUs, summing to 1.9 min.", "HSE06+SOC single point with band energies, 2 runs (10 atoms, 45 k-points): 1.8 min (bands at 1 k-point) and 2.8 min (bands at 7 k-points) on 16 vCPUs (AMD EPYC).", "Together these used 1.7 vCPU-hours."]}}